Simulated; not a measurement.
{"formula": "AgBiMgCl6", "space_group": "P-31c", "property": "relaxed structure and formation energy", "method": {"name": "r²SCAN+rVV10", "program": "dft"}, "notes": ["A learned potential took the relaxation's first steps, and DFT finished it. No distortion of lower symmetry was looked for, except any that an order of spins or orbitals brings, so the crystal may be unstable against one.", "The values with spin–orbit coupling rest on a further run, with no atom moved. All the others leave it out. In our tests on four compounds of Pb, formation energies lay 0.12 eV per atom below measured enthalpies on average without the coupling, and 0.03 below with it.", "The hull is built from a list of measured and predicted phases of these elements, in the same method. Most of those were relaxed by a learned potential and then loosely by DFT, which in a few left the potential's cell as it was.", "In our tests the cohesive energies of 22 transition metals missed by 0.4 eV per atom on average, and a compound carries its elements' errors in proportion.", "Without spin–orbit coupling, which lowers free atoms of Tl, Pb, Bi and Po, the cohesive energy is too high.", "The formation energy is relative to fcc Ag, rhombohedral Bi, hcp Mg and Cl₂ molecules.", "Our list of phases has no other structure of this formula, so none was compared.", "r²SCAN+rVV10 puts Cu's and Ag's filled d levels too high, so such a compound's gap is typically 1 to 2 eV too narrow, and can close.", "With spin–orbit coupling a gap in r²SCAN+rVV10 is usually too narrow, so it needn't be nearer the real one than the gap without."], "values": {"formation_energy_eV_per_atom": -1.424, "energy_above_hull_meV_per_atom": 15, "cohesive_energy_eV_per_atom": 3.14, "band_gap_eV": 3.38, "gap_is_direct": false, "least_direct_gap_eV": 3.45, "density_g_per_cm3": 4.09, "volume_Å3_per_atom": 24.97, "magnetic_order": "none", "formation_energy_with_spin_orbit_eV_per_atom": -1.375, "band_gap_with_spin_orbit_eV": 2.66, "least_direct_gap_with_spin_orbit_eV": 2.73, "dimensions_of_bonding": 3, "is_polar": false, "nearest_neighbours_Å": {"Mg–Cl": 2.51, "Bi–Cl": 2.72, "Ag–Cl": 2.75}, "neighbours": {"Ag": "6 Cl at 2.75 Å [AgCl₆ octahedron, angles 87 to 93°]", "Bi": "6 Cl at 2.72 Å [BiCl₆ octahedron, angles 82 to 94°]", "Mg": "6 Cl at 2.51 Å [MgCl₆ octahedron]", "Cl": "1 Mg at 2.51 Å, 1 Bi at 2.72 Å and 1 Ag at 2.75 Å"}, "shortest_distances_of_other_pairs_Å": {"Bi–Mg": 3.83}, "lowest_mixture_of_other_formulas": [{"formula": "BiCl3", "space_group": "Cmc2_1", "share_of_atoms": 0.444, "formation_energy_eV_per_atom": -1.23, "structure_is_from": "our own calculations"}, {"formula": "MgCl2", "space_group": "R-3m", "share_of_atoms": 0.333, "formation_energy_eV_per_atom": -2.229, "structure_is_from": "the Materials Project"}, {"formula": "AgCl", "space_group": "Fm-3m", "share_of_atoms": 0.222, "formation_energy_eV_per_atom": -0.673, "structure_is_from": "the Materials Project"}], "energy_above_that_mixture_meV_per_atom": 15}, "structure": {"cell": {"a": 6.635, "c": 11.79}, "sites": [["Ag", "2b", 0, 0, 0], ["Bi", "2c", "1/3", "2/3", 0.25], ["Mg", "2d", "2/3", "1/3", 0.25], ["Cl", "12i", 0.0248, 0.3596, 0.6265]], "relaxed_in": "r²SCAN+rVV10", "before_relaxation": {"source": "a calculated one from the Alexandria database", "space_group": "P-31c", "cell": {"a": 6.724, "c": 12.21}, "sites": [["Ag", "2b", 0, 0, 0], ["Bi", "2c", "1/3", "2/3", 0.25], ["Mg", "2d", "2/3", "1/3", 0.25], ["Cl", "12i", 0.0234, 0.3608, 0.6297]]}}, "notes_on_the_results": {"notes": ["Through its 6 Cl, Ag shares corners with 6 Bi and 6 Mg. Through its 6 Cl, Bi shares edges with 3 Mg, and corners with 6 Ag. Through its 6 Cl, Mg shares edges with 3 Bi, and corners with 6 Ag.", "No moments survive from a start with parallel spins.", "The band gap is indirect, from a point near k = (0.18, 0.18, 0.4) to Γ. The least direct gap lies at Γ. Here k is in the reciprocal axes of the conventional cell."], "on_the_method": {"known_error": "On compounds with a large volume per atom in our tests, it missed measured formation enthalpies by 0.06 eV per atom and volumes by 1.7% on average. Its competing phases and elements may have used any of our builds. Put on one zero, their energies agreed within 0.13 meV per atom in nine of ten, but about one magnetic run in fifty ended in another state."}}, "run_times": {"relaxation_and_ground_state": ["The learned potential PET-MAD, first guess at the structure, which DFT may not use (18 atoms): 11 s on 4 vCPUs (AMD EPYC).", "r²SCAN+rVV10 single point, 2 runs (18 atoms): 7 s (18 k-points) and 18 s (32 k-points, spin-polarised) on 4 vCPUs (AMD EPYC).", "r²SCAN+rVV10 single point (18 atoms, 144 k-points): 9 s on 16 vCPUs (Intel Xeon).", "r²SCAN+rVV10 relaxation (18 atoms, 32 k-points, 5 steps): 11 s on 16 vCPUs (Intel Xeon).", "r²SCAN+rVV10 single point with band energies, 2 runs (18 atoms, 32 k-points): 9 s (bands at 14 k-points) and 16 s (bands at 31 k-points) on 16 vCPUs (Intel Xeon).", "r²SCAN+rVV10 single point with band energies (18 atoms, 32 k-points, bands at 11 k-points): 18 s on 4 vCPUs (Intel Xeon).", "r²SCAN+rVV10+SOC single point with band energies, 2 runs (18 atoms, 18 k-points): 10 s (with a search for the band edges over many further k-points) and 15 s (bands at 9 k-points) on 16 vCPUs (Intel Xeon).", "Together these used 22 vCPU-minutes."]}}